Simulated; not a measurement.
{"formula": "Cu2ZnSiTe4", "space_group": "I-42m", "property": "surface energy and band edges", "of": {"face": "(0 0 1)", "termination": "half a plane of Cu, with 2 Te at 1.42 Å beneath it as cut"}, "method": {"name": "r²SCAN+rVV10 on a slab, with HSE06 for the band edges that are marked so", "program": "dft", "known_error": "In our tests on ten faces, ionisation energies were on average 0.4 eV off in HSE06 and 0.8 in r²SCAN, and up to 1.1 and 1.7 too low (MgO), and seven faces' affinities 0.3 and 0.4 eV off on average, and up to 0.9 and 1.2; the surface energy is untested."}, "notes": ["The cut leaves half of one plane on each side, and a face that ends in a whole plane can have very different values.", "The cut breaks 11.3 Cu–Te (2.54 Å) bonds per nm², for the two new faces together.", "The slab is bare and stoichiometric. A learned potential (PET-OMat) chose its cut and starting positions, from which r²SCAN+rVV10 relaxed it, with its middle held. A reconstruction may have been missed.", "The remaining notes are on the crystal's structure and ground state.", "r²SCAN+rVV10 puts Cu's and Ag's filled d levels too high, so such a compound's gap is typically 0.6 to 1.1 eV too narrow, and can close.", "With spin–orbit coupling a gap in r²SCAN+rVV10 is usually too narrow, so it needn't be nearer the real one than the gap without."], "caution": "Some of these results are doubtful; see the notes after them.", "structure": {"cell": {"a": 5.948, "c": 11.838}, "sites": [["Cu", "4d", 0, 0.5, 0.25], ["Zn", "2a", 0, 0, 0], ["Si", "2b", 0, 0, 0.5], ["Te", "8i", 0.2423, 0.2423, 0.3703]], "relaxed_in": "r²SCAN+rVV10", "starting_structure": "a calculated one from the Materials Project", "slab": {"atoms": 32, "thickness_A": 23.7, "surface_cell": {"a": 5.95, "b": 5.95, "gamma": 90.0}}}, "values": {"surface_energy_J_per_m2": 0.52, "ionisation_energy_eV": 4.46, "electron_affinity_eV": 3.96, "ionisation_energy_hse06_eV": 4.77, "electron_affinity_hse06_eV": 3.74, "gap_at_face_eV": 0.5, "tensile_surface_stress_averaged_over_directions_N_per_m": 0.0, "outer_atoms_move_out_from_slab_middle_A": {"Cu": -1.18}}, "ground_state": {"method": "r²SCAN+rVV10", "program": "dft", "energy_above_hull_meV_per_atom": 9, "magnetic_order": "none"}, "notes_on_the_results": {"notes": ["Relaxing moves Cu atoms by up to 1.2 Å, so the values are of a face that has rearranged, and may no longer end as it was cut.", "The values leave out spin–orbit coupling, which takes the crystal's gap from 0.50 to 0.33 eV, and can move both band edges."]}, "run_times": {"this_property": ["The learned potential PET-OMat, first guess at the structure, which DFT may not use (8 atoms): 8 s on 4 vCPUs (Intel Xeon).", "The learned potential PET-OMat, screening and relaxations of candidate slabs, 3 runs (at most 128 atoms): from 32 s (1 face) to 3.7 min (13 faces) on 16 vCPUs, summing to 5.0 min.", "r²SCAN+rVV10 relaxation in a fixed cell, 11 runs (cell with vacuum): from 1.8 min (24 atoms, 16 k-points, 4 steps) to 20 min (64 atoms, 8 k-points, 5 steps) on 16 vCPUs, summing to 90 min.", "r²SCAN+rVV10 single point, 18 runs: from 38 s (24 atoms, 25 k-points, cell with vacuum) to 9.7 min (64 atoms, 12 k-points, cell with vacuum) on 16 vCPUs, summing to 62 min.", "r²SCAN+rVV10 single point, 6 runs: from 25 s (8 atoms, 150 k-points) to 3.4 min (24 atoms, 9 k-points, cell with vacuum) on 4 vCPUs, summing to 10 min.", "r²SCAN+rVV10 single point (64 atoms, 40 k-points, cell with vacuum): 5.9 min on 32 vCPUs (AMD EPYC).", "r²SCAN+rVV10 single point with band energies, 4 runs (cell with vacuum): from 1.8 min (32 atoms, 25 k-points, bands at 28 k-points) to 12 min (40 atoms, 16 k-points, bands at 20 k-points) on 16 vCPUs, summing to 33 min.", "r²SCAN+rVV10 single point with band energies, 2 runs (8 atoms, bands at 1 k-point): 29 s (75 k-points) and 33 s (5×5×5 k-mesh) on 4 vCPUs (Intel Xeon).", "HSE06 single point with band energies (8 atoms, 75 k-points, bands at 2 k-points): 70 s on 16 vCPUs (Intel Xeon).", "HSE06 single point, 3 runs (24 atoms, 9 k-points, cell with vacuum): 5.8 to 11 min each on 16 vCPUs (AMD EPYC), summing to 24 min.", "HSE06 single point, 2 runs (48 atoms, 6 k-points, cell with vacuum): 30 to 53 min each on 32 vCPUs.", "Together these used 106 vCPU-hours.", "These runs were for 5 cuts of its faces together."]}}